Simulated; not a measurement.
{"material": "amorphous Zr₆₇Hf₂₅Ta₈ oxide", "nominal_atomic_percent": {"Hf": 8.22, "O": 67.11, "Ta": 2.63, "Zr": 22.04}, "how_its_cells_were_made": "The learned potential PET-MAD-S 1.6 cooled 6 melts of about 99 atoms (starting temperature 3900 to 4300 K) at 85 to 270 K/ps, with its pressure corrected to DFT's, to 45% of their starting temperature, and then to 300 K in a few ps. VASP, in r²SCAN+rVV10 without spin, then relaxed each glass's atoms and volume at 0 K. Springs kept the hot anions from pairing. So fast a quench leaves more disorder than a real glass has, and the composition may really crystallise or unmix.", "cells": 6, "density": {"method": "The volume that VASP's r²SCAN+rVV10 gave after the learned potential's quench.", "known_error": "It was 4% from the measured density (root mean square) in 45 oxide glasses and dense films.", "g_per_cm3": 6.73}, "thermal_conductivity": {"method": "Calculated by the harmonic theory of Allen and Feldman, in r²SCAN+rVV10 without spin, by our plane-wave PAW DFT code. That relaxed each cell's atoms again at its volume, to 0.003 eV/Å, and found its force constants by perturbation theory, at 500 eV and Γ. They were interpolated to 4×4×4 wavevectors, with the long-ranged forces of the Born charges. A mode's diffusivity sums its couplings to the others by the heat flux, and we gave that sum's delta function a Gaussian's standard deviation of 1.1 to 1.2 meV, which is four spacings of the lower half of the modes. The modes have Bose–Einstein statistics, and the structure is frozen at every temperature. Anharmonicity, the long free paths of sound waves, any electrons' heat and a film's interfaces are left out.", "known_error": "It usually reads low, and it failed its check on films. For about 55 bulk oxide glasses at room temperature, it gave a median 0.8 of the measured value, and 0.65 to 1.1 for eight in ten. About a quarter of those were measured as diffusivities, which we multiplied by our own heat capacities. For 19 oxide and nitride films the median was 0.8 too, but that range was 0.5 to 1.6, and it predicted the changes between one laboratory's films no better than assuming none. In–Zn and In–Ga–Zn oxides read 0.45 to 0.75, and no oxide of Hf or Zr could be checked. Other temperatures are nearly unchecked, and the cold values can be much lower still, as Si₃N₄'s was at 100 K.", "numerical_tests": "In tests on three to fourteen oxide cells each, other k-points, a higher cutoff or HSE06 moved the value at 300 K by under 2%. Twice the atoms moved Al₂O₃'s by 2%, and SiO₂'s by −1 ± 8%. VASP's force constants, with our own sum, agreed within 3% in two cells.", "cautions": ["Some of these results are doubtful; see the notes after them."], "at_300_k_w_per_m_k": 0.946, "its_standard_error_over_the_cells": 0.03, "by_cell_at_300_k_w_per_m_k": {"1": 0.975, "2": 0.956, "3": 1.04, "4": 0.943, "5": 0.837, "6": 0.929}, "thermal_diffusivity_at_300_k_mm2_per_s": 0.374, "by_temperature_w_per_m_k": {"100 K": 0.451, "150 K": 0.64, "200 K": 0.779, "250 K": 0.877, "300 K": 0.946, "400 K": 1.03, "500 K": 1.08, "600 K": 1.11}, "notes_on_the_results": {"cautions": ["In cells 3 and 4, some interpolated modes away from Γ are imaginary, and are left out."]}}, "minimum_thermal_conductivity": {"method": "Cahill and Pohl's formula, for comparison, with the speeds of sound from Voigt's averages of VASP's r²SCAN+rVV10 elastic constants. For those a learned potential proposed how the ions follow a strain.", "known_error": "For about 75 oxides and nitrides, the value at 300 K was a median 1.0 times the measured one, and 0.7 to 1.6 for eight in ten. Such cells' Young's moduli average about a fifth under the measured ones, so the speeds are probably a tenth low.", "longitudinal_and_transverse_speeds_km_per_s": [5.2, 2.66], "at_300_k_w_per_m_k": 0.97, "at_high_temperature_w_per_m_k": 1.1}, "thermodynamics": {"method": "Our harmonic sums over the same r²SCAN+rVV10 modes of our DFT code, at constant volume.", "known_error": "They weren't checked against measurements. They leave out anharmonicity, expansion, the glass transition and the configurational entropy.", "heat_capacity_j_per_g_k": {"100 K": 0.149, "150 K": 0.23, "200 K": 0.294, "250 K": 0.341, "300 K": 0.375, "400 K": 0.418, "500 K": 0.443, "600 K": 0.458}, "vibrational_entropy_at_300_k_j_per_k_and_mole_of_atoms": 19.4, "zero_point_energy_mev_per_atom": 68.3}, "vibrations": {"method": "Our sums over the same harmonic r²SCAN+rVV10 modes and Allen–Feldman diffusivities of our DFT code, with the cells pooled. A participation ratio is 1 where all atoms share a mode's energy equally.", "known_error": "They weren't checked against measurements. In four cells of various glasses, VASP's wavenumbers agreed within about 5 cm⁻¹ (root mean square). So small a cell describes the lowest band poorly, and overstates a localised mode's participation ratio.", "columns": ["per cent of the modes", "their mean diffusivity in mm²/s", "per cent of the conductivity at 300 K", "their mean participation ratio at Γ", "per cent of the infrared intensity at Γ, by the Born charges of every cell"], "by_wavenumber_per_cm": {"0 to 50": [1.5, 0.952, 5.2, 0.18, 0.1], "50 to 100": [6.3, 0.545, 12.0, 0.24, 0.8], "100 to 150": [8.9, 0.458, 13.9, 0.28, 1.5], "150 to 200": [9.0, 0.408, 12.2, 0.37, 4.0], "200 to 250": [9.0, 0.372, 10.8, 0.4, 7.9], "250 to 300": [8.4, 0.332, 8.5, 0.42, 10.9], "300 to 350": [7.9, 0.313, 7.1, 0.42, 13.8], "350 to 400": [7.3, 0.321, 6.4, 0.39, 13.9], "400 to 450": [7.5, 0.323, 6.1, 0.37, 12.3], "450 to 500": [7.2, 0.31, 5.2, 0.36, 10.9], "500 to 550": [6.6, 0.291, 4.1, 0.33, 8.3], "550 to 600": [5.3, 0.284, 2.9, 0.3, 5.3], "600 to 650": [3.7, 0.287, 1.9, 0.27, 3.5], "650 to 700": [3.3, 0.268, 1.4, 0.27, 1.8], "700 to 750": [3.4, 0.285, 1.4, 0.25, 1.9], "750 to 800": [2.4, 0.208, 0.6, 0.16, 1.2], "800 to 850": [1.6, 0.104, 0.2, 0.1, 1.2], "850 to 900": [0.6, 0.101, 0.1, 0.03, 0.6]}}, "dielectric_response": {"method": "Perturbation theory in r²SCAN+rVV10 by our DFT code, on a shifted 2×2×2 mesh, with the ions' part from the harmonic modes at Γ. One soft mode can dominate that part in a cell, so these are medians over every cell.", "known_error": "These weren't themselves checked against measurements. In 356 oxide cells both constants were a median 2% above those of a method in VASP, whose static constant erred by about 25% against measured oxides. That one was 1.6 to 1.8 times too high for five of nine films with much La or Zr, and only 0.4 to 0.6 of the four highest measured constants, those of Nb₂O₅, SrTa₂O₆, LaLuO₃ and a bismuth borate.", "electronic_dielectric_constant": 4.69, "static_dielectric_constant": 24.3, "mean_born_charges_e": {"Hf": 5.08, "O": -2.57, "Ta": 6.08, "Zr": 5.21}}, "notes_on_the_results": {"remarks": ["1 of the 6 melts showed Bragg peaks at first, and ended amorphous only when cooled again, faster."]}, "run_times": ["r²SCAN+rVV10 relaxation, perturbation theory with a field and Allen–Feldman sums in our DFT code, 6 runs (97 to 104 atoms): 558 to 844 s each on 16 vCPUs (AMD EPYC)."]}